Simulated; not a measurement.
{"formula": "LaPdPt2Si2", "space_group": "P-3m1", "property": "relaxed structure and formation energy", "method": {"name": "r²SCAN", "program": "our DFT code", "known_error": "On alloys and other crystals with few anions or none in our tests, it missed measured formation enthalpies by 0.05 eV per atom and volumes by 1.5% on average. Its competing phases and elements may have used any of our builds. Put on one zero, their energies agreed within 0.13 meV per atom in nine of ten, but about one magnetic run in fifty ended in another state."}, "notes": ["A learned potential took the relaxation's first steps, and DFT finished it. No distortion of lower symmetry was looked for, except any that an order of spins or orbitals brings, so the crystal may be unstable against one.", "The values with spin–orbit coupling rest on a further run, with no atom moved. All the others leave it out. In our tests on six compounds, our DFT code and VASP differed by 0.01 eV per atom on average in the coupling's effect on the formation energy.", "The hull is built from a list of measured and predicted phases of these elements, in the same method. Most of those were relaxed by a learned potential and then loosely by DFT, which in a few left the potential's cell as it was.", "In our tests the cohesive energies of 22 transition metals missed by 0.4 eV per atom on average, and a compound carries its elements' errors in proportion.", "The states at the Fermi level are averaged over about 0.1 eV.", "The formation energy is relative to double hcp La, fcc Pd (ferromagnetic in r²SCAN, unlike the real metal; the moments lower that metal by about 10 meV per Pd atom), fcc Pt and diamond Si.", "Our list of phases has no other structure of this formula, so none was compared."], "values": {"formation_energy_eV_per_atom": -1.018, "energy_above_hull_meV_per_atom": 64, "cohesive_energy_eV_per_atom": 5.81, "band_gap_eV": 0.0, "states_at_fermi_level_per_eV_per_atom": 0.38, "unenhanced_sommerfeld_coefficient_mJ_per_K2_per_mol_of_atoms": 0.89, "density_g_per_cm3": 10.58, "volume_Å3_per_atom": 18.09, "magnetic_order": "none", "formation_energy_with_spin_orbit_eV_per_atom": -1.006, "band_gap_with_spin_orbit_eV": 0.0, "states_at_fermi_level_with_spin_orbit_per_eV_per_atom": 0.29, "dimensions_of_bonding": 3, "is_polar": false, "nearest_neighbours_Å": {"Pt–Si": 2.44, "Pd–Si": 2.72, "La–Pt": 3.23}, "neighbours": {"La": "6 Pt at 3.23 Å, 6 Si at 3.36 Å and 2 Pd at 3.53 Å", "Pd": "6 Si at 2.72 Å, 6 Pt at 2.81 Å and 2 La at 3.53 Å", "Pt": "4 Si (3 at 2.44 and 1 at 2.62 Å), 3 Pd at 2.81 Å and 3 La at 3.23 Å", "Si": "4 Pt (3 at 2.44 and 1 at 2.62 Å), 3 Pd at 2.72 Å and 3 La at 3.36 Å"}, "shortest_distances_of_other_pairs_Å": {"Si–Si": 3.44, "Pt–Pt": 3.72}, "lowest_mixture_of_other_formulas": [{"formula": "La2PdPt3Si4", "space_group": "P-4m2", "share_of_atoms": 0.556, "formation_energy_eV_per_atom": -1.155, "structure_is_from": "Alexandria"}, {"formula": "LaPt3Si", "space_group": "P4mm", "share_of_atoms": 0.278, "formation_energy_eV_per_atom": -1.175, "structure_is_from": "the Materials Project"}, {"formula": "Pd2Si", "space_group": "P-62m", "share_of_atoms": 0.167, "formation_energy_eV_per_atom": -0.683, "structure_is_from": "the Materials Project"}], "energy_above_that_mixture_meV_per_atom": 64}, "structure": {"cell": {"a": 4.211, "c": 7.069}, "sites": [["La", "1a", 0, 0, 0], ["Pd", "1b", 0, 0, 0.5], ["Pt", "2d", "1/3", "2/3", 0.3007], ["Si", "2d", "1/3", "2/3", 0.6718]], "relaxed_in": "r²SCAN", "before_relaxation": {"source": "a calculated one from the Alexandria database", "space_group": "P-3m1", "cell": {"a": 4.241, "c": 7.035}, "sites": [["La", "1a", 0, 0, 0], ["Pd", "1b", 0, 0, 0.5], ["Pt", "2d", "1/3", "2/3", 0.2969], ["Si", "2d", "1/3", "2/3", 0.6735]]}}, "notes_on_the_results": {"notes": ["No lower state came from starting with parallel spins."]}, "run_times": {"relaxation_and_ground_state": ["The learned potential PET-MAD, first guess at the structure, which DFT may not use (6 atoms): 14 s on 4 vCPUs (AMD EPYC).", "Our DFT code, r²SCAN single point, 5 runs (6 atoms): from 9 s (375 k-points, light settings) to 18 s (972 k-points) on 4 vCPUs (Intel Xeon), summing to 68 s.", "Our DFT code, r²SCAN relaxation (6 atoms, 450 k-points, 6 steps): 40 s on 4 vCPUs (Intel Xeon).", "Our DFT code, r²SCAN single point with band energies (6 atoms, 450 k-points, bands at 231 k-points): 28 s on 4 vCPUs (Intel Xeon).", "Our DFT code, r²SCAN single point with density of states (6 atoms, 196 k-points, 1,568-point k-mesh for the density of states): 14 s on 4 vCPUs (Intel Xeon).", "Our DFT code, r²SCAN+SOC single point with density of states (6 atoms, 196 k-points, 1,568-point k-mesh for the density of states): 18 s on 16 vCPUs (Intel Xeon).", "Together these used 16 vCPU-minutes."]}}